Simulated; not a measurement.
{"formula": "Bi2CrSe4Cl", "space_group": "C2/m", "property": "orbital make-up of the electronic states", "method": {"name": "r²SCAN+rVV10, with Löwdin's projections of the states", "program": "our DFT code", "known_error": "In our tests on 61 crystals, our DFT code and VASP agreed within 0.05 eV on a centre and 1 point on a share nine times in ten, but another choice of orbitals often changes a share by 10 to 60% of itself, and typically moves a centre by 0.1 eV, or by 0.3 for an early metal's d and 0.7 for a metal's p."}, "notes": ["Our DFT code projects the states on free atoms' orbitals, made orthogonal by Löwdin's method, and our own script averages over energy, so counts and shares are approximate.", "A shell's centre is the mean energy of the middle 80% of its filled states, over all its element's atoms, and its marks are the means around their 10% and 90% points. Its count includes its share of the bonds, so a formally empty shell has one too.", "Energies are from the valence-band top, and states are counted down to −17 eV. A shell may have gaps between its marks, so its centre is a mean and needn't be a level. Weight in a distant band can pull a mark far out, and the centre too.", "The shares of the highest filled and the lowest empty state are means over any states that are degenerate with them. Those within 0.3 eV can differ, since a flatter band nearby can outweigh that state.", "The rest of the states lies in shells that aren't named, such as most elements' outer s, or in no orbital, as between the atoms. Most metals' empty p shells aren't projected on, so their neighbours' counts and shares take in part of that weight.", "These states are calculated without spin–orbit coupling, which would split Bi 6p and Se 4p.", "The remaining notes are on the crystal's structure and ground state.", "Without spin–orbit coupling, the gap in r²SCAN+rVV10 of a compound of Pb, Bi or Po can be far wider than the real one, as it is in PbTe and Bi₂Te₃.", "With spin–orbit coupling a gap in r²SCAN+rVV10 is usually too narrow, so it needn't be nearer the real one than the gap without.", "r²SCAN+rVV10 can choose the wrong magnetic order, or give one to a crystal that really has none."], "structure": {"cell": {"a": 12.432, "b": 3.911, "c": 8.998, "beta": 116.66}, "sites": [["Bi", "4i", 0.2027, 0, 0.7272], ["Cr", "2a", 0, 0, 0], ["Se", "4i", 0.1526, 0, 0.3072], ["Se", "4i", 0.3859, 0, 0.0538], ["Cl", "2d", 0, 0.5, 0.5]], "relaxed_in": "r²SCAN+rVV10", "starting_structure": "a calculated one, made by putting other elements into a structure from the Materials Project or the Crystallography Open Database and relaxing it with the learned potential PET-OMat"}, "values": {"filled_shells": {"Bi 6s": {"electrons_per_atom": 1.9, "centre_eV": -10.35, "lower_mark_eV": -13.8, "upper_mark_eV": -4.5}, "Bi 6p": {"electrons_per_atom": 2.2, "centre_eV": null, "lower_mark_eV": null, "upper_mark_eV": -1.3}, "Cr 3d": {"electrons_per_atom": 4.7, "centre_eV": -2.08, "lower_mark_eV": -4.4, "upper_mark_eV": -0.9}, "Se 4p": {"electrons_per_atom": 4.5, "centre_eV": -2.56, "lower_mark_eV": -4.9, "upper_mark_eV": -0.8}, "Cl 3p": {"electrons_per_atom": 5.6, "centre_eV": -2.67, "lower_mark_eV": -4.4, "upper_mark_eV": -1.2}}, "shares_within_0.3_eV_of_the_valence_band_top_percent": {"Se 4p": 79, "Bi 6p": 7, "Cl 3p": 5, "Bi 6s": 3, "Cr 3d": 3, "the rest": 2}, "shares_within_0.3_eV_of_the_conduction_band_bottom_percent": {"Cr 3d": 44, "Se 4p": 30, "Bi 6p": 16, "Cl 3p": 1, "Bi 6s": 1, "the rest": 9}, "shares_of_the_highest_filled_state_percent": {"Se 4p": 83, "Bi 6p": 7, "Cl 3p": 5, "Bi 6s": 3, "the rest": 2}, "shares_of_the_lowest_empty_state_percent": {"Cr 3d": 45, "Bi 6p": 23, "Se 4p": 18, "Bi 6s": 1, "the rest": 13}}, "ground_state": {"method": "r²SCAN+rVV10", "program": "our DFT code", "energy_above_hull_meV_per_atom": 12, "magnetic_order": "antiferromagnetic"}, "notes_on_the_results": {"notes": ["Part of Bi 6p lies far down, among the s bands, which pull its lower mark down to −11.4 eV, and can pull its centre too, which comes out at −4.05 eV, so neither is given as a value."]}, "run_times": {"this_property": ["Our DFT code, r²SCAN+rVV10 single point with density of states (16 atoms, 63 k-points, 490-point k-mesh for the density of states, spin-polarised): 2.6 min on 16 vCPUs (Intel Xeon)."]}}